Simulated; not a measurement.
{"formula": "ZrCl3", "space_group": "C2/m", "property": "spin–orbit splittings at the band edges", "method": {"name": "r²SCAN with spin–orbit coupling", "program": "dft", "known_error": "In our tests on 11 semiconductors with no atom heavier than tellurium, r²SCAN's split-off energies were typically 5% under the measured ones (in Carrier and Wei, arXiv:cond-mat/0403409), while its gaps are usually too narrow, and its spin splittings have had only one test against measurement (Sakano et al., arXiv:1205.3005)."}, "notes": ["The bands, and so the gap, were made self-consistent with spin–orbit coupling, with no atom moved.", "The crystal has an inversion, which with time reversal keeps every level twofold, so no band's spins are split.", "Coordinates of k are in the reciprocal axes of the conventional cell."], "caution": "The crystal's structure or ground state is in some doubt; see the notes after the results.", "structure": {"cell": {"a": 6.303, "b": 10.613, "c": 6.071, "beta": 90.25}, "sites": [["Zr", "4g", 0, 0.1426, 0], ["Cl", "4i", 0.1731, 0, 0.7286], ["Cl", "8j", 0.1783, 0.3266, 0.7655]], "relaxed_in": "r²SCAN+rVV10", "starting_structure": "a calculated one from the Materials Project"}, "values": {"r²SCAN_gap_without_the_coupling_eV": 0.57, "r²SCAN_gap_with_the_coupling_eV": 0.57, "valence_top_at": "zone-boundary point k = (0, 0, 0.5)", "conduction_bottom_at": "near k = (0.58, 0, −0.29)", "valence_spin_splitting_meV": 0, "valence_spin_splitting_coefficient_α_eV_Å": 0, "conduction_spin_splitting_meV": 0, "conduction_spin_splitting_coefficient_α_eV_Å": 0}, "ground_state": {"method": "r²SCAN+rVV10", "program": "dft", "energy_above_hull_meV_per_atom": 4, "magnetic_order": "none", "kind_of_order_is_decided_in_this_method": false}, "notes_on_the_results": {"notes": ["Without the coupling, neither edge is a threefold level that lies clear of the other bands, so no split-off energy is given.", "The remaining notes are on the crystal's structure and ground state.", "The crystal's relaxation began in space group P-31m with 8 atoms in the primitive cell, and didn't keep that symmetry.", "A rougher run with a net moment of 1 μB held in the primitive cell lay 6.8 meV per atom lower, so a state with moments probably lies lower.", "At its size, the gap in r²SCAN+rVV10 is typically 20 to 40% too narrow, by our tests, and can be under half the real one."]}, "run_times": {"this_property": ["r²SCAN single point, 2 runs (8 atoms): 6 s (48 k-points) and 11 s (180 k-points) on 4 vCPUs (AMD EPYC).", "r²SCAN single point with band energies (8 atoms, 5×5×5 k-mesh, bands at 170 k-points): 9 s on 16 vCPUs (AMD EPYC).", "r²SCAN single point with band energies (8 atoms, 5×5×5 k-mesh, bands at 29 k-points): 12 s on 4 vCPUs (AMD EPYC).", "r²SCAN+SOC single point with band energies (8 atoms, 72 k-points, with a search for the band edges over many further k-points): 8 s on 16 vCPUs (AMD EPYC).", "Together these used 6.5 vCPU-minutes."]}}